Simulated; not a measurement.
{"material": "amorphous MgTiO₃ on GaN", "family": "amorphous insulators on GaN and silicon carbide", "design": {"channel": "GaN", "host": "Mg", "guest": "Ti", "share": 0.5, "nitrogen": 0}, "what": "one periodic stack of amorphous MgTiO₃ and GaN(0001), with two interfaces", "formula": "Ga120Mg24Ti24H18N120O81", "method": "Quenched from the melt with the learned potential PET-MAD, and partly relaxed in r²SCAN with the channel's inner planes held. The barriers use this stack's line-up, HSE06 edges for the channel, and dielectric-dependent PBE0 edges for the vibrating glass. The channel is two mirrored halves, whose backs are capped with hydrogen and face each other across a gap.", "check_against_measurements": {"summary": "Barriers for holes were compared with 18 photoemission values from three groups, mostly of simple oxides on GaN. A change of insulator within one group's values was 0.63 eV off, against 1.03 eV for predicting no change, but among the metal oxides alone it was hardly better than predicting no change. Barriers for electrons failed the same check (1.6 eV off, no better than no change), and oxynitrides, the interface's own dipole and the other properties are unchecked.", "properties": {"barrier for holes": {"bar": "missed, with an error in a change of 0.63 eV, where 0.5 was allowed and predicting no change gives 1.03", "least_change_taken_as_resolved": "0.65 eV"}}, "failed": {"barrier for electrons": "an error in a change of 1.63 eV, against a bar of 0.50 and 1.60 for predicting no change"}}, "known_limit": "Against 12 measured cases on GaN and SiC, ten of this method's conduction edges were within about 0.8 eV, as often high as low. MgO's was about 3 eV too low, and that of an oxide of Al and Ti 1.5 eV too high. So a change in the barrier for electrons between insulators was no better than predicting none.", "caveats": ["By our own rule, a cell is partly crystallised if its cations' strongest Bragg peak is over half a perfect crystal's. Glassy ones have 0.15 to 0.4 of it, and some lie between.", "The hybrid's gaps of these glasses can miss those of real films by about 2 eV either way. Silica's is 9.9 eV against a measured 8.9 (Afanas'ev and Stesmans, 2000), and MgO's barriers on GaN are 2.3 eV for holes and 0.1 for electrons, against a measured 1.2 and 2.8 (Supardan and colleagues, 2019)."], "against_photoemission": "This very pair wasn't compared. In the check's MgO on GaN, the insulator's conduction edge over the channel's valence edge is 2.91 eV below one group's measured value, and the barrier for holes is 1.12 eV above one group's measured value. In the check's TiO₂ on GaN, the insulator's conduction edge over the channel's valence edge is 0.53 eV above one group's measured value, and the barrier for holes is 0.34 eV above one group's measured value. This design may miss by another amount.", "quench_ps": 13.8, "partly_crystallised": false, "strongest_bragg_peak_of_the_cations": 0.396, "barriers_ev": {"electrons": 0.656, "holes": 1.426}, "r2scan_gap_at_one_k_point_ev": 2.35, "largest_force_left_ev_angstrom": 0.12, "structure_from_learned_potential": {"lattice_angstrom": [[9.567, 5.524, 0.0], [-9.567, 5.524, 0.0], [0.0, 0.0, 45.832]], "sites_fractional": [["Ga", 0.997, 0.5037, 0.6111], ["Ga", 0.1637, 0.8355, 0.6121], ["Ga", 0.9976, 0.0031, 0.6124], ["Ga", 0.1653, 0.335, 0.611], ["Ga", 0.3301, 0.6685, 0.6151], ["Ga", 0.3307, 0.1694, 0.6091], ["Ga", 0.4971, 0.5023, 0.6131], ["Ga", 0.6624, 0.8325, 0.6131], ["Ga", 0.4974, 0.0035, 0.6138], ["Ga", 0.6637, 0.3352, 0.6113], ["Ga", 0.8284, 0.667, 0.612], ["Ga", 0.826, 0.1655, 0.6121], ["N", 0.1669, 0.6687, 0.5982], ["N", 0.3323, 0.0021, 0.5978], ["N", 0.1633, 0.1682, 0.5971], ["N", 0.3323, 0.5042, 0.599], ["N", 0.4967, 0.835, 0.5998], ["N", 0.4988, 0.3384, 0.5977], ["N", 0.6622, 0.6675, 0.5982], ["N", 0.828, 0.9982, 0.5989], ["N", 0.6605, 0.1675, 0.5977], ["N", 0.8294, 0.5017, 0.5977], ["N", 0.9948, 0.8344, 0.5987], ["N", 0.9969, 0.334, 0.5982], ["Ga", 0.1675, 0.667, 0.5558], ["Ga", 0.3338, 0.9998, 0.5555], ["Ga", 0.1658, 0.1667, 0.5549], ["Ga", 0.3336, 0.5013, 0.556], ["Ga", 0.4992, 0.8334, 0.5565], ["Ga", 0.5004, 0.3347, 0.5552], ["Ga", 0.666, 0.6668, 0.5557], ["Ga", 0.8324, 0.9995, 0.556], ["Ga", 0.6655, 0.1664, 0.5555], ["Ga", 0.8328, 0.5002, 0.5553], ["Ga", 0.9995, 0.8335, 0.5559], ["Ga", 0.9994, 0.3332, 0.5557], ["N", 0.0, 0.5, 0.5415], ["N", 0.1667, 0.8333, 0.5415], ["N", 0.0, 0.0, 0.5415], ["N", 0.1667, 0.3333, 0.5415], ["N", 0.3333, 0.6667, 0.5415], ["N", 0.3333, 0.1667, 0.5415], ["N", 0.5, 0.5, 0.5415], ["N", 0.6667, 0.8333, 0.5415], ["N", 0.5, 0.0, 0.5415], ["N", 0.6667, 0.3333, 0.5415], ["N", 0.8333, 0.6667, 0.5415], ["N", 0.8333, 0.1667, 0.5415], ["Ga", 0.0, 0.5, 0.4988], ["Ga", 0.1667, 0.8333, 0.4988], ["Ga", 0.0, 0.0, 0.4988], ["Ga", 0.1667, 0.3333, 0.4988], ["Ga", 0.3333, 0.6667, 0.4988], ["Ga", 0.3333, 0.1667, 0.4988], ["Ga", 0.5, 0.5, 0.4988], ["Ga", 0.6667, 0.8333, 0.4988], ["Ga", 0.5, 0.0, 0.4988], ["Ga", 0.6667, 0.3333, 0.4988], ["Ga", 0.8333, 0.6667, 0.4988], ["Ga", 0.8333, 0.1667, 0.4988], ["N", 0.1667, 0.6667, 0.4849], ["N", 0.3333, 1.0, 0.4849], ["N", 0.1667, 0.1667, 0.4849], ["N", 0.3333, 0.5, 0.4849], ["N", 0.5, 0.8333, 0.4849], ["N", 0.5, 0.3333, 0.4849], ["N", 0.6667, 0.6667, 0.4849], ["N", 0.8333, 1.0, 0.4849], ["N", 0.6667, 0.1667, 0.4849], ["N", 0.8333, 0.5, 0.4849], ["N", 0.0, 0.8333, 0.4849], ["N", 1.0, 0.3333, 0.4849], ["Ga", 0.1667, 0.6667, 0.4422], ["Ga", 0.3333, 1.0, 0.4422], ["Ga", 0.1667, 0.1667, 0.4422], ["Ga", 0.3333, 0.5, 0.4422], ["Ga", 0.5, 0.8333, 0.4422], ["Ga", 0.5, 0.3333, 0.4422], ["Ga", 0.6667, 0.6667, 0.4422], ["Ga", 0.8333, 1.0, 0.4422], ["Ga", 0.6667, 0.1667, 0.4422], ["Ga", 0.8333, 0.5, 0.4422], ["Ga", 0.0, 0.8333, 0.4422], ["Ga", 1.0, 0.3333, 0.4422], ["N", 0.0, 0.5, 0.4282], ["N", 0.1667, 0.8333, 0.4282], ["N", 0.0, 0.0, 0.4282], ["N", 0.1667, 0.3333, 0.4282], ["N", 0.3333, 0.6667, 0.4282], ["N", 0.3333, 0.1667, 0.4282], ["N", 0.5, 0.5, 0.4282], ["N", 0.6667, 0.8333, 0.4282], ["N", 0.5, 0.0, 0.4282], ["N", 0.6667, 0.3333, 0.4282], ["N", 0.8333, 0.6667, 0.4282], ["N", 0.8333, 0.1667, 0.4282], ["Ga", 0.0, 0.5, 0.3855], ["Ga", 0.1667, 0.8333, 0.3855], ["Ga", 0.0, 0.0, 0.3855], ["Ga", 0.1667, 0.3333, 0.3855], ["Ga", 0.3333, 0.6667, 0.3855], ["Ga", 0.3333, 0.1667, 0.3855], ["Ga", 0.5, 0.5, 0.3855], ["Ga", 0.6667, 0.8333, 0.3855], ["Ga", 0.5, 0.0, 0.3855], ["Ga", 0.6667, 0.3333, 0.3855], ["Ga", 0.8333, 0.6667, 0.3855], ["Ga", 0.8333, 0.1667, 0.3855], ["N", 0.1667, 0.6667, 0.3715], ["N", 0.3333, 1.0, 0.3715], ["N", 0.1667, 0.1667, 0.3715], ["N", 0.3333, 0.5, 0.3715], ["N", 0.5, 0.8333, 0.3715], ["N", 0.5, 0.3333, 0.3715], ["N", 0.6667, 0.6667, 0.3715], ["N", 0.8333, 1.0, 0.3715], ["N", 0.6667, 0.1667, 0.3715], ["N", 0.8333, 0.5, 0.3715], ["N", 0.0, 0.8333, 0.3715], ["N", 1.0, 0.3333, 0.3715], ["H", 0.3333, 1.0, 0.3493], ["H", 0.1667, 0.1667, 0.3493], ["H", 0.3333, 0.5, 0.3493], ["H", 0.5, 0.8333, 0.3493], ["H", 0.6667, 0.6667, 0.3493], ["H", 0.6667, 0.1667, 0.3493], ["H", 0.8333, 0.5, 0.3493], ["H", 0.0, 0.8333, 0.3493], ["H", 1.0, 0.3333, 0.3493], ["Ga", 0.0021, 0.5002, 0.0008], ["Ga", 0.1756, 0.8374, 0.9993], ["Ga", 0.0011, 0.0003, 0.9983], ["Ga", 0.1688, 0.3359, 0.0013], ["Ga", 0.3378, 0.6666, 0.9998], ["Ga", 0.3361, 0.1659, 0.0003], ["Ga", 0.498, 0.4967, 0.0003], ["Ga", 0.6708, 0.8332, 0.9992], ["Ga", 0.5049, 0.9985, 0.0012], ["Ga", 0.6675, 0.3343, 0.0017], ["Ga", 0.8362, 0.6652, 0.9993], ["Ga", 0.8359, 0.1671, 0.0007], ["N", 0.1712, 0.6679, 0.0133], ["N", 0.3403, 0.0029, 0.0146], ["N", 0.168, 0.1661, 0.0133], ["N", 0.3349, 0.5005, 0.0148], ["N", 0.5044, 0.8316, 0.0145], ["N", 0.4996, 0.3325, 0.015], ["N", 0.6684, 0.6651, 0.0131], ["N", 0.8352, 0.9991, 0.0137], ["N", 0.6696, 0.1675, 0.014], ["N", 0.8353, 0.5009, 0.0146], ["N", 0.0029, 0.8337, 0.013], ["N", 0.0015, 0.3331, 0.0151], ["Ga", 0.1676, 0.6671, 0.0562], ["Ga", 0.3341, 0.0004, 0.0568], ["Ga", 0.1666, 0.1661, 0.0562], ["Ga", 0.3337, 0.5004, 0.0569], ["Ga", 0.5007, 0.8327, 0.0567], ["Ga", 0.4996, 0.3332, 0.057], ["Ga", 0.6671, 0.6666, 0.0561], ["Ga", 0.8337, 0.9996, 0.0563], ["Ga", 0.6672, 0.1667, 0.0568], ["Ga", 0.8338, 0.5007, 0.0569], ["Ga", 0.0004, 0.8335, 0.0558], ["Ga", 0.0002, 0.3334, 0.057], ["N", 0.0, 0.5, 0.0706], ["N", 0.1667, 0.8333, 0.0706], ["N", 0.0, 0.0, 0.0706], ["N", 0.1667, 0.3333, 0.0706], ["N", 0.3333, 0.6667, 0.0706], ["N", 0.3333, 0.1667, 0.0706], ["N", 0.5, 0.5, 0.0706], ["N", 0.6667, 0.8333, 0.0706], ["N", 0.5, 0.0, 0.0706], ["N", 0.6667, 0.3333, 0.0706], ["N", 0.8333, 0.6667, 0.0706], ["N", 0.8333, 0.1667, 0.0706], ["Ga", 0.0, 0.5, 0.1133], ["Ga", 0.1667, 0.8333, 0.1133], ["Ga", 0.0, 0.0, 0.1133], ["Ga", 0.1667, 0.3333, 0.1133], ["Ga", 0.3333, 0.6667, 0.1133], ["Ga", 0.3333, 0.1667, 0.1133], ["Ga", 0.5, 0.5, 0.1133], ["Ga", 0.6667, 0.8333, 0.1133], ["Ga", 0.5, 0.0, 0.1133], ["Ga", 0.6667, 0.3333, 0.1133], ["Ga", 0.8333, 0.6667, 0.1133], ["Ga", 0.8333, 0.1667, 0.1133], ["N", 0.1667, 0.6667, 0.1273], ["N", 0.3333, 1.0, 0.1273], ["N", 0.1667, 0.1667, 0.1273], ["N", 0.3333, 0.5, 0.1273], ["N", 0.5, 0.8333, 0.1273], ["N", 0.5, 0.3333, 0.1273], ["N", 0.6667, 0.6667, 0.1273], ["N", 0.8333, 1.0, 0.1273], ["N", 0.6667, 0.1667, 0.1273], ["N", 0.8333, 0.5, 0.1273], ["N", 0.0, 0.8333, 0.1273], ["N", 1.0, 0.3333, 0.1273], ["Ga", 0.1667, 0.6667, 0.17], ["Ga", 0.3333, 1.0, 0.17], ["Ga", 0.1667, 0.1667, 0.17], ["Ga", 0.3333, 0.5, 0.17], ["Ga", 0.5, 0.8333, 0.17], ["Ga", 0.5, 0.3333, 0.17], ["Ga", 0.6667, 0.6667, 0.17], ["Ga", 0.8333, 1.0, 0.17], ["Ga", 0.6667, 0.1667, 0.17], ["Ga", 0.8333, 0.5, 0.17], ["Ga", 0.0, 0.8333, 0.17], ["Ga", 1.0, 0.3333, 0.17], ["N", 0.0, 0.5, 0.184], ["N", 0.1667, 0.8333, 0.184], ["N", 0.0, 0.0, 0.184], ["N", 0.1667, 0.3333, 0.184], ["N", 0.3333, 0.6667, 0.184], ["N", 0.3333, 0.1667, 0.184], ["N", 0.5, 0.5, 0.184], ["N", 0.6667, 0.8333, 0.184], ["N", 0.5, 0.0, 0.184], ["N", 0.6667, 0.3333, 0.184], ["N", 0.8333, 0.6667, 0.184], ["N", 0.8333, 0.1667, 0.184], ["Ga", 0.0, 0.5, 0.2267], ["Ga", 0.1667, 0.8333, 0.2267], ["Ga", 0.0, 0.0, 0.2267], ["Ga", 0.1667, 0.3333, 0.2267], ["Ga", 0.3333, 0.6667, 0.2267], ["Ga", 0.3333, 0.1667, 0.2267], ["Ga", 0.5, 0.5, 0.2267], ["Ga", 0.6667, 0.8333, 0.2267], ["Ga", 0.5, 0.0, 0.2267], ["Ga", 0.6667, 0.3333, 0.2267], ["Ga", 0.8333, 0.6667, 0.2267], ["Ga", 0.8333, 0.1667, 0.2267], ["N", 0.1667, 0.6667, 0.2406], ["N", 0.3333, 1.0, 0.2406], ["N", 0.1667, 0.1667, 0.2406], ["N", 0.3333, 0.5, 0.2406], ["N", 0.5, 0.8333, 0.2406], ["N", 0.5, 0.3333, 0.2406], ["N", 0.6667, 0.6667, 0.2406], ["N", 0.8333, 1.0, 0.2406], ["N", 0.6667, 0.1667, 0.2406], ["N", 0.8333, 0.5, 0.2406], ["N", 0.0, 0.8333, 0.2406], ["N", 1.0, 0.3333, 0.2406], ["H", 0.3333, 1.0, 0.2629], ["H", 0.1667, 0.1667, 0.2629], ["H", 0.3333, 0.5, 0.2629], ["H", 0.5, 0.8333, 0.2629], ["H", 0.6667, 0.6667, 0.2629], ["H", 0.6667, 0.1667, 0.2629], ["H", 0.8333, 0.5, 0.2629], ["H", 0.0, 0.8333, 0.2629], ["H", 1.0, 0.3333, 0.2629], ["Mg", 0.7119, 0.2456, 0.8887], ["Mg", 0.0989, 0.6957, 0.7346], ["O", 0.8892, 0.6485, 0.7932], ["O", 0.9912, 0.5083, 0.7518], ["O", 0.3283, 0.3441, 0.9159], ["O", 0.8199, 0.941, 0.7588], ["O", 0.6649, 0.3972, 0.7625], ["O", 0.8432, 0.3396, 0.6992], ["O", 0.1961, 0.6438, 0.8098], ["O", 0.8927, 0.2685, 0.8585], ["Mg", 0.6655, 0.8825, 0.8123], ["Ti", 0.5074, 0.3157, 0.9377], ["O", 0.9963, 0.6796, 0.6971], ["Ti", 0.3414, 0.5146, 0.9319], ["O", 0.008, 0.2063, 0.9151], ["O", 0.1629, 0.1759, 0.7486], ["Ti", 0.9931, 0.3233, 0.9412], ["O", 0.1938, 0.8655, 0.9604], ["O", 0.3369, 0.1815, 0.6496], ["O", 0.5084, 0.9742, 0.9612], ["O", 0.1571, 0.3375, 0.8655], ["Mg", 0.3169, 0.0067, 0.6706], ["O", 0.8714, 0.8763, 0.8981], ["O", 0.7815, 0.7957, 0.8098], ["O", 0.8791, 0.3886, 0.8039], ["O", 0.7922, 0.6452, 0.6522], ["O", 0.2689, 0.5057, 0.7721], ["Ti", 0.3337, 0.6832, 0.7817], ["O", 0.5181, 0.193, 0.9143], ["O", 0.8551, 0.1699, 0.9605], ["O", 0.9811, 0.4763, 0.9615], ["Mg", 0.6334, 0.8101, 0.7393], ["O", 0.9904, 0.5097, 0.651], ["O", 0.8116, 0.801, 0.7], ["Ti", 0.1661, 0.7512, 0.8376], ["O", 0.3292, 0.6692, 0.6566], ["O", 0.5765, 0.8317, 0.8518], ["Mg", 0.0005, 0.1854, 0.8396], ["O", 0.636, 0.7973, 0.6543], ["O", 0.1871, 0.5105, 0.9141], ["O", 0.1181, 0.0817, 0.8496], ["O", 0.6556, 0.3478, 0.9619], ["Ti", 0.9453, 0.1134, 0.7783], ["O", 0.5217, 0.789, 0.781], ["O", 0.7049, 0.3781, 0.8593], ["O", 0.8137, 0.1795, 0.6508], ["O", 0.5264, 0.6266, 0.7098], ["Ti", 0.9885, 0.3644, 0.7217], ["O", 0.1785, 0.0749, 0.9023], ["O", 0.3457, 0.1732, 0.9592], ["Mg", 0.2713, 0.329, 0.778], ["O", 0.3117, 0.8274, 0.8612], ["O", 0.4936, 0.4987, 0.6548], ["O", 0.1723, 0.8412, 0.6511], ["Mg", 0.017, 0.8324, 0.945], ["O", 0.3883, 0.8553, 0.9128], ["Ti", 0.5831, 0.5151, 0.7331], ["Ti", 0.1203, 0.1756, 0.6765], ["O", 0.0063, 0.8187, 0.7429], ["Ti", 0.5162, 0.8397, 0.9382], ["Mg", 0.666, 0.7727, 0.882], ["Mg", 0.4955, 0.8423, 0.6734], ["O", 0.6953, 0.6665, 0.7549], ["O", 0.5446, 0.9106, 0.717], ["Mg", 0.8486, 0.0081, 0.9315], ["O", 0.4994, 0.0074, 0.6549], ["O", 0.168, 0.349, 0.9608], ["O", 0.0168, 0.7862, 0.8507], ["Mg", 0.3174, 0.499, 0.6795], ["Ti", 0.4004, 0.929, 0.7315], ["O", 0.3728, 0.6677, 0.9596], ["Ti", 0.6036, 0.4438, 0.8738], ["Ti", 0.2914, 0.1819, 0.7266], ["O", 0.9525, 0.2552, 0.7563], ["O", 0.4284, 0.3586, 0.7495], ["O", 0.4159, 0.3232, 0.8627], ["Ti", 0.6678, 0.6706, 0.6749], ["O", 0.8904, 0.3725, 0.9112], ["O", 0.5818, 0.1717, 0.7989], ["Mg", 0.1958, 0.7054, 0.9005], ["Mg", 0.6574, 0.6425, 0.9414], ["O", 0.0165, 0.2241, 0.6986], ["O", 0.8392, 0.6635, 0.9581], ["Ti", 0.034, 0.404, 0.88], ["Mg", 0.8297, 0.4861, 0.9394], ["Mg", 0.6668, 0.1832, 0.6733], ["O", 0.2842, 0.776, 0.7547], ["O", 0.1645, 0.3395, 0.6519], ["Mg", 0.8329, 0.5062, 0.6762], ["O", 0.4711, 0.1824, 0.6964], ["O", 0.0726, 0.7932, 0.9067], ["Mg", 0.1669, 0.1757, 0.9392], ["O", 0.2822, 0.8602, 0.7027], ["O", 0.6469, 0.9337, 0.9071], ["Ti", 0.8639, 0.8072, 0.7755], ["O", 0.6511, 0.4851, 0.699], ["O", 0.6777, 0.8324, 0.958], ["O", 0.004, 0.001, 0.9576], ["O", 0.3923, 0.0876, 0.7487], ["Ti", 0.1831, 0.0502, 0.8135], ["O", 0.1571, 0.0354, 0.6993], ["O", 0.5052, 0.6528, 0.9142], ["O", 0.0826, 0.5752, 0.8662], ["Ti", 0.9909, 0.8402, 0.7047], ["Mg", 0.8307, 0.6779, 0.8329], ["Ti", 0.5109, 0.9194, 0.8746], ["Mg", 0.3622, 0.003, 0.9376], ["Ti", 0.498, 0.2295, 0.7769], ["O", 0.8262, 0.084, 0.8099], ["Mg", 0.066, 0.4206, 0.7889], ["O", 0.6484, 0.3369, 0.6525], ["O", 0.6021, 0.0898, 0.8614], ["Ti", 0.8458, 0.4816, 0.777], ["Ti", 0.2477, 0.2464, 0.8788], ["Ti", 0.0381, 0.9049, 0.8835], ["O", 0.6496, 0.4799, 0.9144], ["Mg", 0.1516, 0.6733, 0.6716], ["O", 0.0966, 0.2595, 0.8021], ["O", 0.4876, 0.4856, 0.96], ["O", 0.0115, 0.0387, 0.652], ["O", 0.0288, 0.9881, 0.7906], ["Mg", 0.9836, 0.3374, 0.6647], ["O", 0.3409, 0.2114, 0.7994], ["O", 0.316, 0.3124, 0.696], ["O", 0.2256, 0.9157, 0.8145], ["Mg", 0.7392, 0.2209, 0.8273], ["O", 0.1404, 0.5038, 0.7024], ["O", 0.6784, 0.6203, 0.8609], ["Ti", 0.484, 0.3175, 0.6725]]}, "structure_after_r2scan": {"lattice_angstrom": [[9.567, 5.524, 0.0], [-9.567, 5.524, 0.0], [0.0, 0.0, 45.832]], "sites_fractional": [["Ga", 0.9971, 0.5023, 0.6111], ["Ga", 0.1641, 0.8342, 0.6121], ["Ga", 0.9981, 0.0021, 0.6123], ["Ga", 0.1655, 0.3334, 0.6112], ["Ga", 0.33, 0.6668, 0.6149], ["Ga", 0.3312, 0.1679, 0.609], ["Ga", 0.4973, 0.5007, 0.6129], ["Ga", 0.6625, 0.8308, 0.6131], ["Ga", 0.4978, 0.0017, 0.6136], ["Ga", 0.664, 0.334, 0.6112], ["Ga", 0.8286, 0.6657, 0.6118], ["Ga", 0.8265, 0.1648, 0.6121], ["N", 0.1669, 0.6674, 0.5982], ["N", 0.3328, 0.0009, 0.5977], ["N", 0.1639, 0.1673, 0.5971], ["N", 0.3323, 0.5026, 0.5991], ["N", 0.4969, 0.8333, 0.5997], ["N", 0.4991, 0.3373, 0.5976], ["N", 0.6625, 0.6663, 0.5982], ["N", 0.8282, 0.9973, 0.5989], ["N", 0.6608, 0.1666, 0.5977], ["N", 0.8298, 0.5007, 0.5977], ["N", 0.9953, 0.8335, 0.5988], ["N", 0.9978, 0.3331, 0.5982], ["Ga", 0.1675, 0.6669, 0.5559], ["Ga", 0.3339, 0.9996, 0.5555], ["Ga", 0.1659, 0.1668, 0.555], ["Ga", 0.3336, 0.5011, 0.5561], ["Ga", 0.4993, 0.8332, 0.5565], ["Ga", 0.5005, 0.3347, 0.5552], ["Ga", 0.666, 0.6667, 0.5557], ["Ga", 0.8324, 0.9994, 0.556], ["Ga", 0.6654, 0.1663, 0.5556], ["Ga", 0.833, 0.5001, 0.5553], ["Ga", 0.9995, 0.8334, 0.5559], ["Ga", 0.9996, 0.3332, 0.5557], ["N", 0.0, 0.5, 0.5415], ["N", 0.1667, 0.8333, 0.5415], ["N", 0.0, 0.0, 0.5415], ["N", 0.1667, 0.3333, 0.5415], ["N", 0.3333, 0.6667, 0.5415], ["N", 0.3333, 0.1667, 0.5415], ["N", 0.5, 0.5, 0.5415], ["N", 0.6667, 0.8333, 0.5415], ["N", 0.5, 0.0, 0.5415], ["N", 0.6667, 0.3333, 0.5415], ["N", 0.8333, 0.6667, 0.5415], ["N", 0.8333, 0.1667, 0.5415], ["Ga", 0.0, 0.5, 0.4988], ["Ga", 0.1667, 0.8333, 0.4988], ["Ga", 0.0, 0.0, 0.4988], ["Ga", 0.1667, 0.3333, 0.4988], ["Ga", 0.3333, 0.6667, 0.4988], ["Ga", 0.3333, 0.1667, 0.4988], ["Ga", 0.5, 0.5, 0.4988], ["Ga", 0.6667, 0.8333, 0.4988], ["Ga", 0.5, 0.0, 0.4988], ["Ga", 0.6667, 0.3333, 0.4988], ["Ga", 0.8333, 0.6667, 0.4988], ["Ga", 0.8333, 0.1667, 0.4988], ["N", 0.1667, 0.6667, 0.4849], ["N", 0.3333, 1.0, 0.4849], ["N", 0.1667, 0.1667, 0.4849], ["N", 0.3333, 0.5, 0.4849], ["N", 0.5, 0.8333, 0.4849], ["N", 0.5, 0.3333, 0.4849], ["N", 0.6667, 0.6667, 0.4849], ["N", 0.8333, 1.0, 0.4849], ["N", 0.6667, 0.1667, 0.4849], ["N", 0.8333, 0.5, 0.4849], ["N", 0.0, 0.8333, 0.4849], ["N", 1.0, 0.3333, 0.4849], ["Ga", 0.1667, 0.6667, 0.4422], ["Ga", 0.3333, 1.0, 0.4422], ["Ga", 0.1667, 0.1667, 0.4422], ["Ga", 0.3333, 0.5, 0.4422], ["Ga", 0.5, 0.8333, 0.4422], ["Ga", 0.5, 0.3333, 0.4422], ["Ga", 0.6667, 0.6667, 0.4422], ["Ga", 0.8333, 1.0, 0.4422], ["Ga", 0.6667, 0.1667, 0.4422], ["Ga", 0.8333, 0.5, 0.4422], ["Ga", 0.0, 0.8333, 0.4422], ["Ga", 1.0, 0.3333, 0.4422], ["N", 0.0, 0.5, 0.4282], ["N", 0.1667, 0.8333, 0.4282], ["N", 0.0, 0.0, 0.4282], ["N", 0.1667, 0.3333, 0.4282], ["N", 0.3333, 0.6667, 0.4282], ["N", 0.3333, 0.1667, 0.4282], ["N", 0.5, 0.5, 0.4282], ["N", 0.6667, 0.8333, 0.4282], ["N", 0.5, 0.0, 0.4282], ["N", 0.6667, 0.3333, 0.4282], ["N", 0.8333, 0.6667, 0.4282], ["N", 0.8333, 0.1667, 0.4282], ["Ga", 0.0, 0.5, 0.3855], ["Ga", 0.1667, 0.8333, 0.3855], ["Ga", 0.0, 0.0, 0.3855], ["Ga", 0.1667, 0.3333, 0.3855], ["Ga", 0.3333, 0.6667, 0.3855], ["Ga", 0.3333, 0.1667, 0.3855], ["Ga", 0.5, 0.5, 0.3855], ["Ga", 0.6667, 0.8333, 0.3855], ["Ga", 0.5, 0.0, 0.3855], ["Ga", 0.6667, 0.3333, 0.3855], ["Ga", 0.8333, 0.6667, 0.3855], ["Ga", 0.8333, 0.1667, 0.3855], ["N", 0.1667, 0.6667, 0.3715], ["N", 0.3333, 1.0, 0.3715], ["N", 0.1667, 0.1667, 0.3715], ["N", 0.3333, 0.5, 0.3715], ["N", 0.5, 0.8333, 0.3715], ["N", 0.5, 0.3333, 0.3715], ["N", 0.6667, 0.6667, 0.3715], ["N", 0.8333, 1.0, 0.3715], ["N", 0.6667, 0.1667, 0.3715], ["N", 0.8333, 0.5, 0.3715], ["N", 0.0, 0.8333, 0.3715], ["N", 1.0, 0.3333, 0.3715], ["H", 0.3333, 1.0, 0.3493], ["H", 0.1667, 0.1667, 0.3493], ["H", 0.3333, 0.5, 0.3493], ["H", 0.5, 0.8333, 0.3493], ["H", 0.6667, 0.6667, 0.3493], ["H", 0.6667, 0.1667, 0.3493], ["H", 0.8333, 0.5, 0.3493], ["H", 0.0, 0.8333, 0.3493], ["H", 1.0, 0.3333, 0.3493], ["Ga", 0.0022, 0.4994, 0.0006], ["Ga", 0.1758, 0.8371, 0.9991], ["Ga", 0.0011, 0.9997, 0.9983], ["Ga", 0.1691, 0.3357, 0.0011], ["Ga", 0.3383, 0.666, 0.9997], ["Ga", 0.3364, 0.1656, 0.0003], ["Ga", 0.498, 0.4958, 0.0003], ["Ga", 0.6709, 0.8327, 0.9991], ["Ga", 0.5051, 0.9976, 0.0009], ["Ga", 0.6676, 0.3337, 0.0018], ["Ga", 0.8364, 0.6645, 0.9992], ["Ga", 0.8362, 0.1665, 0.0007], ["N", 0.1716, 0.6674, 0.0131], ["N", 0.3408, 0.0025, 0.0144], ["N", 0.1684, 0.166, 0.0131], ["N", 0.3353, 0.5002, 0.0146], ["N", 0.5047, 0.8311, 0.0143], ["N", 0.5, 0.332, 0.0149], ["N", 0.6686, 0.6646, 0.0129], ["N", 0.8355, 0.9987, 0.0137], ["N", 0.6698, 0.1668, 0.0139], ["N", 0.8357, 0.5004, 0.0145], ["N", 0.0032, 0.8333, 0.0129], ["N", 0.002, 0.3327, 0.0149], ["Ga", 0.1676, 0.6671, 0.0561], ["Ga", 0.3343, 0.0004, 0.0567], ["Ga", 0.1666, 0.1662, 0.0562], ["Ga", 0.3336, 0.5003, 0.0569], ["Ga", 0.5007, 0.8327, 0.0566], ["Ga", 0.4995, 0.3331, 0.057], ["Ga", 0.6671, 0.6666, 0.056], ["Ga", 0.8337, 0.9995, 0.0563], ["Ga", 0.667, 0.1665, 0.0567], ["Ga", 0.8339, 0.5007, 0.0568], ["Ga", 0.0004, 0.8334, 0.0558], ["Ga", 0.0002, 0.3333, 0.057], ["N", 0.0, 0.5, 0.0706], ["N", 0.1667, 0.8333, 0.0706], ["N", 0.0, 0.0, 0.0706], ["N", 0.1667, 0.3333, 0.0706], ["N", 0.3333, 0.6667, 0.0706], ["N", 0.3333, 0.1667, 0.0706], ["N", 0.5, 0.5, 0.0706], ["N", 0.6667, 0.8333, 0.0706], ["N", 0.5, 0.0, 0.0706], ["N", 0.6667, 0.3333, 0.0706], ["N", 0.8333, 0.6667, 0.0706], ["N", 0.8333, 0.1667, 0.0706], ["Ga", 0.0, 0.5, 0.1133], ["Ga", 0.1667, 0.8333, 0.1133], ["Ga", 0.0, 0.0, 0.1133], ["Ga", 0.1667, 0.3333, 0.1133], ["Ga", 0.3333, 0.6667, 0.1133], ["Ga", 0.3333, 0.1667, 0.1133], ["Ga", 0.5, 0.5, 0.1133], ["Ga", 0.6667, 0.8333, 0.1133], ["Ga", 0.5, 0.0, 0.1133], ["Ga", 0.6667, 0.3333, 0.1133], ["Ga", 0.8333, 0.6667, 0.1133], ["Ga", 0.8333, 0.1667, 0.1133], ["N", 0.1667, 0.6667, 0.1273], ["N", 0.3333, 1.0, 0.1273], ["N", 0.1667, 0.1667, 0.1273], ["N", 0.3333, 0.5, 0.1273], ["N", 0.5, 0.8333, 0.1273], ["N", 0.5, 0.3333, 0.1273], ["N", 0.6667, 0.6667, 0.1273], ["N", 0.8333, 1.0, 0.1273], ["N", 0.6667, 0.1667, 0.1273], ["N", 0.8333, 0.5, 0.1273], ["N", 0.0, 0.8333, 0.1273], ["N", 1.0, 0.3333, 0.1273], ["Ga", 0.1667, 0.6667, 0.17], ["Ga", 0.3333, 1.0, 0.17], ["Ga", 0.1667, 0.1667, 0.17], ["Ga", 0.3333, 0.5, 0.17], ["Ga", 0.5, 0.8333, 0.17], ["Ga", 0.5, 0.3333, 0.17], ["Ga", 0.6667, 0.6667, 0.17], ["Ga", 0.8333, 1.0, 0.17], ["Ga", 0.6667, 0.1667, 0.17], ["Ga", 0.8333, 0.5, 0.17], ["Ga", 0.0, 0.8333, 0.17], ["Ga", 1.0, 0.3333, 0.17], ["N", 0.0, 0.5, 0.184], ["N", 0.1667, 0.8333, 0.184], ["N", 0.0, 0.0, 0.184], ["N", 0.1667, 0.3333, 0.184], ["N", 0.3333, 0.6667, 0.184], ["N", 0.3333, 0.1667, 0.184], ["N", 0.5, 0.5, 0.184], ["N", 0.6667, 0.8333, 0.184], ["N", 0.5, 0.0, 0.184], ["N", 0.6667, 0.3333, 0.184], ["N", 0.8333, 0.6667, 0.184], ["N", 0.8333, 0.1667, 0.184], ["Ga", 0.0, 0.5, 0.2267], ["Ga", 0.1667, 0.8333, 0.2267], ["Ga", 0.0, 0.0, 0.2267], ["Ga", 0.1667, 0.3333, 0.2267], ["Ga", 0.3333, 0.6667, 0.2267], ["Ga", 0.3333, 0.1667, 0.2267], ["Ga", 0.5, 0.5, 0.2267], ["Ga", 0.6667, 0.8333, 0.2267], ["Ga", 0.5, 0.0, 0.2267], ["Ga", 0.6667, 0.3333, 0.2267], ["Ga", 0.8333, 0.6667, 0.2267], ["Ga", 0.8333, 0.1667, 0.2267], ["N", 0.1667, 0.6667, 0.2406], ["N", 0.3333, 1.0, 0.2406], ["N", 0.1667, 0.1667, 0.2406], ["N", 0.3333, 0.5, 0.2406], ["N", 0.5, 0.8333, 0.2406], ["N", 0.5, 0.3333, 0.2406], ["N", 0.6667, 0.6667, 0.2406], ["N", 0.8333, 1.0, 0.2406], ["N", 0.6667, 0.1667, 0.2406], ["N", 0.8333, 0.5, 0.2406], ["N", 0.0, 0.8333, 0.2406], ["N", 1.0, 0.3333, 0.2406], ["H", 0.3333, 1.0, 0.2629], ["H", 0.1667, 0.1667, 0.2629], ["H", 0.3333, 0.5, 0.2629], ["H", 0.5, 0.8333, 0.2629], ["H", 0.6667, 0.6667, 0.2629], ["H", 0.6667, 0.1667, 0.2629], ["H", 0.8333, 0.5, 0.2629], ["H", 0.0, 0.8333, 0.2629], ["H", 1.0, 0.3333, 0.2629], ["Mg", 0.7042, 0.2382, 0.89], ["Mg", 0.0912, 0.6897, 0.7363], ["O", 0.8887, 0.6422, 0.7931], ["O", 0.9875, 0.5001, 0.7519], ["O", 0.3269, 0.3412, 0.9156], ["O", 0.8189, 0.9341, 0.7588], ["O", 0.662, 0.3845, 0.7644], ["O", 0.8429, 0.3361, 0.6993], ["O", 0.1941, 0.6358, 0.8096], ["O", 0.8929, 0.2613, 0.8584], ["Mg", 0.6634, 0.8754, 0.8121], ["Ti", 0.5076, 0.3135, 0.9381], ["O", 0.9975, 0.6769, 0.6974], ["Ti", 0.3401, 0.5106, 0.9319], ["O", 0.0061, 0.2043, 0.9149], ["O", 0.1639, 0.1681, 0.7484], ["Ti", 0.9918, 0.3208, 0.9412], ["O", 0.1933, 0.8649, 0.9602], ["O", 0.3401, 0.1784, 0.6492], ["O", 0.5072, 0.9717, 0.9609], ["O", 0.1559, 0.331, 0.8657], ["Mg", 0.3185, 0.0035, 0.6708], ["O", 0.8709, 0.8716, 0.8977], ["O", 0.7778, 0.7873, 0.8097], ["O", 0.878, 0.38, 0.8043], ["O", 0.7925, 0.6423, 0.6519], ["O", 0.2664, 0.4976, 0.7715], ["Ti", 0.331, 0.6745, 0.7816], ["O", 0.5166, 0.1892, 0.9145], ["O", 0.8546, 0.1671, 0.9605], ["O", 0.9805, 0.474, 0.9613], ["Mg", 0.6316, 0.8054, 0.7399], ["O", 0.9912, 0.5079, 0.651], ["O", 0.8124, 0.7963, 0.6996], ["Ti", 0.1639, 0.7428, 0.8375], ["O", 0.3291, 0.6656, 0.6564], ["O", 0.576, 0.826, 0.8517], ["Mg", 0.0006, 0.1787, 0.8395], ["O", 0.6357, 0.7936, 0.6542], ["O", 0.1878, 0.5082, 0.9139], ["O", 0.1178, 0.0754, 0.8496], ["O", 0.6564, 0.3462, 0.9619], ["Ti", 0.944, 0.1062, 0.7786], ["O", 0.5192, 0.7829, 0.7807], ["O", 0.7009, 0.3694, 0.8598], ["O", 0.8156, 0.1815, 0.6507], ["O", 0.5231, 0.6222, 0.7093], ["Ti", 0.9868, 0.3588, 0.7218], ["O", 0.1771, 0.0714, 0.9025], ["O", 0.3454, 0.1722, 0.9592], ["Mg", 0.2707, 0.3211, 0.7778], ["O", 0.3106, 0.8199, 0.8609], ["O", 0.4939, 0.4954, 0.6544], ["O", 0.1748, 0.8389, 0.6509], ["Mg", 0.0168, 0.8312, 0.9447], ["O", 0.387, 0.85, 0.9125], ["Ti", 0.5779, 0.5123, 0.7322], ["Ti", 0.12, 0.1714, 0.6768], ["O", 0.0042, 0.8137, 0.7432], ["Ti", 0.5145, 0.8356, 0.9382], ["Mg", 0.6642, 0.7662, 0.8819], ["Mg", 0.4943, 0.8384, 0.6737], ["O", 0.6933, 0.6595, 0.7545], ["O", 0.5449, 0.9044, 0.7172], ["Mg", 0.8465, 0.0051, 0.9316], ["O", 0.5007, 0.0038, 0.6546], ["O", 0.1687, 0.3477, 0.9605], ["O", 0.0159, 0.7813, 0.8506], ["Mg", 0.3183, 0.4948, 0.679], ["Ti", 0.4002, 0.9202, 0.7319], ["O", 0.3729, 0.6653, 0.9596], ["Ti", 0.6015, 0.4383, 0.8739], ["Ti", 0.2942, 0.1773, 0.7267], ["O", 0.9526, 0.2486, 0.7564], ["O", 0.4287, 0.3522, 0.7489], ["O", 0.4152, 0.3177, 0.8622], ["Ti", 0.6687, 0.6677, 0.6745], ["O", 0.8877, 0.3678, 0.9112], ["O", 0.5782, 0.1558, 0.7995], ["Mg", 0.1945, 0.6993, 0.9001], ["Mg", 0.6564, 0.6399, 0.9413], ["O", 0.014, 0.217, 0.6986], ["O", 0.8389, 0.6617, 0.9578], ["Ti", 0.0312, 0.396, 0.88], ["Mg", 0.8297, 0.4842, 0.9393], ["Mg", 0.6661, 0.1803, 0.6733], ["O", 0.28, 0.7654, 0.7543], ["O", 0.1652, 0.3359, 0.6521], ["Mg", 0.8335, 0.5036, 0.6762], ["O", 0.4741, 0.1795, 0.6958], ["O", 0.0728, 0.7893, 0.9066], ["Mg", 0.1665, 0.1739, 0.9392], ["O", 0.2872, 0.8565, 0.7023], ["O", 0.6457, 0.9285, 0.907], ["Ti", 0.8625, 0.8008, 0.7755], ["O", 0.6517, 0.4832, 0.6989], ["O", 0.6772, 0.8305, 0.9579], ["O", 0.0035, 0.9996, 0.9575], ["O", 0.3932, 0.0807, 0.7482], ["Ti", 0.1816, 0.0409, 0.8136], ["O", 0.1587, 0.0301, 0.699], ["O", 0.5046, 0.6492, 0.9141], ["O", 0.0797, 0.5679, 0.8661], ["Ti", 0.9917, 0.8372, 0.7048], ["Mg", 0.83, 0.6729, 0.8328], ["Ti", 0.5099, 0.9128, 0.8746], ["Mg", 0.3619, 1.0, 0.9374], ["Ti", 0.4973, 0.2176, 0.7776], ["O", 0.826, 0.0758, 0.8101], ["Mg", 0.0634, 0.4115, 0.7885], ["O", 0.6496, 0.3355, 0.6523], ["O", 0.6017, 0.0842, 0.8621], ["Ti", 0.8431, 0.4726, 0.7776], ["Ti", 0.2472, 0.2406, 0.8787], ["Ti", 0.038, 0.9005, 0.8833], ["O", 0.6477, 0.4764, 0.9144], ["Mg", 0.1527, 0.6711, 0.6718], ["O", 0.0963, 0.2528, 0.802], ["O", 0.4874, 0.4826, 0.96], ["O", 0.0133, 0.037, 0.6517], ["O", 0.0268, 0.9801, 0.7908], ["Mg", 0.986, 0.3366, 0.6654], ["O", 0.3385, 0.2013, 0.799], ["O", 0.3166, 0.3075, 0.6956], ["O", 0.2235, 0.9059, 0.8139], ["Mg", 0.7369, 0.2163, 0.8284], ["O", 0.1365, 0.4942, 0.7015], ["O", 0.6768, 0.614, 0.8607], ["Ti", 0.4844, 0.3143, 0.6723]]}, "definitions": "The barrier for holes is the channel's valence edge less the insulator's, and that for electrons is the insulator's conduction edge less the channel's. By our own rule, the glass's valence edge passes over one filled level for every 20 anions, which in oxides usually puts it 0.2 to 0.7 eV under the highest, and with nitrogen can put it further. Its conduction edge passes over up to as many empty levels that are spread over fewer than ten atoms.", "run_times": ["r²SCAN and HSE06 on the channel's crystal (4 atoms): 11 s on 16 vCPUs (Intel Xeon).", "melt, quench and vibrations of the glass with PET-MAD, 6 runs (115 atoms): 2,374 to 3,459 s each on 4 vCPUs (AMD EPYC).", "r²SCAN relaxation of the glass in the DFT code, 6 runs (115 atoms): 113 to 442 s each on 16 vCPUs (AMD EPYC, Intel Xeon).", "levels of the glass in the DFT code, once with HSE06 and twice with dielectric-dependent PBE0, 6 runs (115 atoms): 313 to 863 s each on 16 vCPUs (AMD EPYC, Intel Xeon).", "melt and quench of the insulator on the channel with PET-MAD, 10 runs (297 atoms): 1,488 to 5,029 s each on 16 vCPUs (AMD EPYC, Intel Xeon).", "r²SCAN relaxation of the stack in the DFT code, 10 runs (387 atoms): 340 to 1,315 s each on 16 vCPUs (AMD EPYC, Intel Xeon)."]}